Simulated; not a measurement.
{"fragment": "CH2OH", "formula": "CH3O", "face": "ScSi(010)", "about": "Part of a network of reactions for the thermal atomic layer deposition of ScSi on itself. The slab was cut from the crystal at rev-vdW-DF2's lattice (a = 3.975, b = 9.870, c = 3.658 Å), and is 7.6 Å thick, with its lowest 50% of atoms held and Sc and Si outermost. In rev-vdW-DF2 it had the lowest surface energy of 26 endings of 9 low-index faces that aren't polar, each in its smallest cell, at chemical potentials midway between those of the film's equilibria with its two neighbouring solids. In rev-vdW-DF2's tests of this slab with Cl, CO and an adatom, a finer k-mesh than the energies' moved an energy of adsorption by up to 0.01 eV (0.6%), a wider cell (where the site was the same) by 0.007 eV (0.3%), and more held layers by 0.02 eV (1.1%), where the percentages are of those energies' mean size. Its low work function can bring the program's warning of density in the vacuum, but 7.5 Å more vacuum moved the energies of HN(CH₃)₂, CH₃ and Br by at most 0.001 eV (0.1% of their binding).", "method": "Plane-wave PAW DFT. rev-vdW-DF2 made the structures and vibrations, from starts that learned potentials proposed, and r²SCAN+rVV10, optB88-vdW and RPBE are single points on those structures. optB88-vdW is close kin to rev-vdW-DF2, so their agreement shows little, and RPBE has no dispersion, so it binds large fragments too weakly. A star marks what is adsorbed. Each fragment is alone in its cell on a clean face, where a film that grows is crowded and rough. Energies are electronic, with no zero-point energy unless they say so. The slab is Sc32Si32, with its lowest 32 atoms held, in a cell of 1.16 nm² by 25 Å, with a dipole correction. Its k-mesh is 2×2 shifted for structures and 3×3 for energies, which are extrapolated from a Gaussian smearing of 0.2 eV. Each energy had a search for lower electronic states. rev-vdW-DF2's also tested for a magnet, and the other methods have spin only where it found one. Free molecules and solids were relaxed in rev-vdW-DF2 too, in cells and meshes of their own, and each method has one cutoff for them and the slab. Atoms count as bonded within 1.22 times the sum of their covalent radii plus 0.1 Å, and hollows of different stacking aren't told apart. Wavenumbers are with the slab held still, so by the reduced mass the stretch of a bond to one of its atoms is too low, by up to about half where that atom is much the lighter.", "search": "The learned potential PET-MAD relaxed 40 starts, which were made by docking it at random sites. It then tried 16 changes to the lowest. Another learned potential relaxed 96 more starts. DFT relaxed 3 of the proposed structures.", "known_errors": ["Against 9 binding energies of H, O and small molecules on Ru, Rh and Ir, derived from measurements, the mean absolute error was 0.33 eV (29% of the mean size) in rev-vdW-DF2, 0.49 (43%) in r²SCAN+rVV10, 0.33 (29%) in optB88-vdW and 0.29 (25%) in RPBE. In rev-vdW-DF2, all of them were too strong. RPBE's error is mostly that of NH₃ and two alkanes, which it binds too weakly or not at all. In rev-vdW-DF2, 7 differences between them of over 0.2 eV (0.61 on average) were 25% off, and 100% had the right sign. So rev-vdW-DF2 missed our pass mark (0.2 eV and 25%, with differences under 50% off and 85% right in sign). Trends between faces are barely tested. No measured case had a halogen, a precursor or a large ligand, or was on Mo or a compound.", "A random 75 early fragments were searched again, about three times as hard and from another seed. In rev-vdW-DF2 that found a state over 0.1 eV lower (3% of a mean formation energy) in 6 of them, by at most 0.8 eV. The larger ones among them had had about 50 to 65 starts on PET-MAD, where later ones have 112."], "formation_energy_eV": {"reaction": "CH4(g) + H2O(g) → CH2OH* + 1.5 H2(g)", "rev-vdW-DF2": 0.58, "r²SCAN+rVV10": 0.62, "optB88-vdW": 0.45, "RPBE": 1.2, "range": "0.75 eV, 105% of their mean size (0.17 eV without RPBE)", "signs": "agree"}, "in_rev-vdW-DF2": {"bonded": "C to 1 Sc; O to 1 Sc", "bonds_to_the_slab_Å": {"C1–Sc(s)": [2.35], "O4–Sc(s)": [2.16]}, "own_bonds_Å": {"C1–H2": 1.11, "C1–H3": 1.11, "C1–O4": 1.5, "O4–H5": 0.97}, "bader_charge_e": -0.69, "bader_charges_e": {"C1": -0.04, "H2": -0.04, "H3": -0.04, "O4": -1.13, "H5": 0.55}, "work_function_eV": {"clean": 2.93, "with_it": 2.79}, "d_band_centre_of_the_bonded_atoms_when_clean_eV": 1.38, "largest_move_of_a_slab_atom_Å": 0.18, "wavenumbers_cm-1": "90 132 135 223 302 320 454 791 1049 1169 1208 1397 2855 2916 3651", "poses_and_their_eV_above_it_on_the_structures_mesh": [["C to 1 Sc; O to 1 Sc", 0.0], ["C to 1 Sc; O to 1 Sc", 0.21]], "structure_Å": "C1 0.00 0.00 2.20; H2 0.85 -0.40 2.80; H3 -0.48 0.81 2.79; O4 -1.01 -1.11 2.14; H5 -1.29 -1.39 3.03; Sc(s) 0.78 0.84 0.16; Sc(s) -1.57 -1.71 0.15"}, "run_times": ["a search for a fragment's poses with the learned potential PET-MAD (69 atoms): 145 s on 16 vCPUs (Intel Xeon).", "relaxations with a learned potential, and not DFT (69 atoms): 22 s on one shared H100.", "rev-vdW-DF2 relaxation of a slab, 4 runs (64 to 69 atoms): 66 to 221 s each on 16 vCPUs (Intel Xeon).", "rev-vdW-DF2 single point on a slab, with a search for lower electronic states, 3 runs (64 to 69 atoms): 26 to 386 s each on 16 vCPUs (AMD EPYC, Intel Xeon).", "r²SCAN+rVV10 single point on a slab, with a search for lower electronic states, 2 runs (64 to 69 atoms): 99 to 211 s each on 16 vCPUs (AMD EPYC, Intel Xeon).", "optB88-vdW single point on a slab, with a search for lower electronic states, 2 runs (64 to 69 atoms): 34 to 46 s each on 16 vCPUs (AMD EPYC).", "RPBE single point on a slab, with a search for lower electronic states, 2 runs (64 to 69 atoms): 48 to 99 s each on 16 vCPUs (Intel Xeon).", "rev-vdW-DF2 force constants of an adsorbate by finite differences in the DFT code (69 atoms): 1,037 s on 16 vCPUs (AMD EPYC)."]}